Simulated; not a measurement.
{"subject": "Diffusion of one Co adatom on Al(100)", "series": ["Adatoms on Al(100), in which the adatom changes", "Co adatoms on metals' fcc (100) faces, in which the substrate's metal changes"], "substrate": "The cell has Al₈₀ and one adatom, in 11.28 × 11.28 Å at 90°, and is 23.5 Å high. It was cut from the fcc crystal (a = 3.990 Å in r²SCAN+rVV10), with close-packed rows along x, and its lowest 32 atoms are held. The clean slab was relaxed in each semilocal method, also from one random shake, which found nothing lower by over 0.02 eV. No other reconstruction was tried, whatever the real face does.", "method": {"r²SCAN+rVV10": "Plane-wave PAW in the DFT code, with a cutoff of 510 eV (the middle of a smooth one), 3 × 3 k-points centred on Γ, Gaussian smearing of 0.15 eV extrapolated to zero, and a dipole correction. Spin is collinear, with a free moment. Each site and saddle is converged to 0.03 eV/Å on DFT's own forces, and each saddle's DFT curvature along its path is negative or nearly zero, unless a doubt says otherwise. Forces had an SCF tolerance of 1e-6 eV an atom, which is looser than the default. Each energy had the default, and the program's search for lower electronic states.", "PBEsol": "Converged in the same way at its own lattice constant (+0.6%), with a cutoff of 420 eV. Its points began at r²SCAN+rVV10's, and it had no search of its own for other sites or paths.", "RPBE": "Converged in the same way at its own lattice constant (+1.9%), with a cutoff of 420 eV. Its points began at r²SCAN+rVV10's, and it had no search of its own for other sites or paths.", "search": "The learned potential PET-OMat-S v1.0.0, corrected to this case's 9 r²SCAN+rVV10 points, proposed the structures. From 4 unlike places it found 1 site and traced 2 paths between sites. Exchange with the surface's atoms isn't covered. Every energy here is DFT's, but which sites a saddle joins, and the stability of each point in other directions, rest on that corrected potential.", "left_out": "The energies have no zero-point or thermal part, and no spin–orbit coupling. The cell is neutral, and the surface has no defects but those named."}, "known_errors": ["Against 87 measured barriers on flat faces, mostly of metals, r²SCAN+rVV10's median error is 26% (0.08 eV), more often too high than too low, which misses our mark of 20%. Between cases that share an adatom or a substrate and differ by over 0.1 eV, it has the right order in 169 of 186 pairs, with a mean error of 47% of the mean difference. The measurements have errors too, and those of different laboratories sometimes differ severalfold. On the 67 that all three have, the median errors are 25% in r²SCAN+rVV10, 26% in PBEsol and 19% in RPBE.", "Against 26 measured adsorption energies of metal atoms, nearly all on metals, r²SCAN+rVV10's median error is 26% (0.53 eV; always guessing the measured median gives 15%), and it binds too strongly in 21. That misses our mark of 10%.", "A harder search from other starts, begun on another potential, was made for 24 random cases of this sort. It changed none of 31 barriers by over 0.03 eV, and 2 more had a value in only one of the searches. Rearranged structures are only met by chance, and it met one over 0.1 eV below the usual search's lowest in 1 of those cases. In one its lowest site was 1.6 eV (20%) higher.", "In 15 random cases on flat metals, two more layers with a finer k-mesh and more vacuum changed barriers by a mean of 0.01 eV (2% of their mean size) and at most 0.03 eV, and adsorption energies by a mean of 0.04 eV (1% or less of their mean size) and at most 0.14 eV. In 1 case the larger cell gave no barrier. In one more the two cells' lowest sites were unlike structures, 2.8 eV apart.", "In 11 random cases on flat metals, a wider cell changed barriers by a mean of 0.01 eV (3% of their mean size) and at most 0.07 eV, and adsorption energies by a mean of 0.04 eV (1% of their mean size) and at most 0.11 eV. In one more the two cells' lowest sites were unlike structures, 1.1 eV apart."], "meanings": "An adsorption energy is from the clean slab and the free atom, and is negative where the atom binds. A barrier for hopping is the highest saddle on the lowest route that was found from the adatom's lowest site to a copy of it, less that site's energy. A structure counts as rearranged, and not as a site, if an atom of the slab has left its place, or if the adatom lies over 2 Å below where it would touch the slab from above (by covalent radii).", "doubts": ["Some of these results are doubtful; see the notes after them."], "energies_eV": {"adsorption energy": {"r²SCAN+rVV10": -4.856, "PBEsol": -6.23, "RPBE": -4.794}}, "not_found": ["r²SCAN+rVV10 has no barrier for hopping in the easiest direction, as the paths that were tried lead down into a rearranged structure.", "The adsorption energy in the rearranged structure isn't given in r²SCAN+rVV10, as a structure that it uses has a whole endless row of the surface slid along, which only so small a cell allows."], "agreement_between_methods": ["The adsorption energy spans 1.436 eV among these 3 methods, or 27% of their mean size.", "They agree on the sign of each energy that more than one of them gives."], "sites_and_saddles_in_r²SCAN+rVV10": {"lowest site": {"nearest_neighbours_A": "1 Al at 2.22, 1 Al at 2.29, 2 Al at 2.31, 1 Al at 2.36, 2 Al at 2.65", "height_over_the_clean_slab's_outermost_atom_A": -0.26, "most_displaced_atom_of_the_slab": "Al, by 0.81 Å", "adatom's_Hirshfeld_moment_muB": 0.0, "change_in_the_work_function_eV": -0.05, "atoms_around_the_adatom_A": "Co 0.00 0.00 0.00; Al -0.46 -0.46 -2.12; Al 1.53 1.53 0.74; Al 1.25 -1.88 0.51; Al -1.88 1.25 0.50; Al -1.66 -1.66 0.23; Al 2.20 -0.21 -1.46; Al -0.21 2.20 -1.46; Al -0.31 -3.24 -1.83; Al -3.24 -0.31 -1.83; Al 2.55 2.56 -1.77; Al 1.08 1.08 -3.81"}, "rearranged structure": {"place": "beneath the surface", "nearest_neighbours_A": "2 Al at 2.30, 4 Al at 2.35, 2 Al at 2.62", "height_over_the_clean_slab's_outermost_atom_A": -1.16, "most_displaced_atom_of_the_slab": "Al, by 1.80 Å, with its neighbours 1 Co at 2.30, 1 Al at 2.57 Å", "adatom's_Hirshfeld_moment_muB": 0.0, "change_in_the_work_function_eV": -0.16, "atoms_around_the_adatom_A": "Co 0.00 0.00 0.00; Al -1.77 0.00 1.46; Al 1.78 0.01 1.45; Al -1.53 1.48 -0.99; Al 1.52 1.48 -0.99; Al 1.52 -1.49 -0.99; Al -1.52 -1.49 -0.99; Al 0.00 -2.35 1.14; Al 0.00 2.36 1.14; Al 0.00 0.00 -2.83; Al 0.00 2.86 -2.92; Al 0.00 -2.86 -2.92; Al 2.85 0.00 -2.95; Al -2.85 0.00 -2.95; Al -2.84 2.73 1.21; Al 2.84 -2.73 1.21; Al 2.84 2.73 1.21; Al -2.84 -2.73 1.21"}}, "clean_surface": {"work_function_eV": {"r²SCAN+rVV10": 4.42, "PBEsol": 4.35, "RPBE": 4.24}}, "free_atom": {"moment_muB": {"r²SCAN+rVV10": 3.0, "PBEsol": 3.0, "RPBE": 3.0}}, "notes_on_the_results": {"doubts": ["The search met a structure in which the atom has gone beneath the surface, or displaced or reacted with its atoms, and which is 0.39 eV lower in r²SCAN+rVV10. So any barriers are those of a metastable adatom, and the barrier to that structure, which wasn't calculated, may be lower."]}, "run_times": ["r²SCAN+rVV10 relaxation of a bulk metal in the DFT code (1 atoms): 7 s on 8 vCPUs (AMD EPYC).", "r²SCAN+rVV10 relaxation of a clean slab (80 atoms): 103 s on 16 vCPUs (AMD EPYC).", "search for sites and paths on the learned potential PET-OMat-S v1.0.0 (81 atoms): 80 s on 8 vCPUs (AMD EPYC).", "r²SCAN+rVV10 single points that steer the search in the DFT code, 3 runs (81 atoms): 67 to 388 s each on 16 vCPUs (AMD EPYC, Intel Xeon, Intel Xeon Platinum 8259CL).", "search for sites and paths on the learned potential PET-OMat-S v1.0.0, corrected to the DFT points so far, 3 runs (81 atoms): 112 to 281 s each on 8 vCPUs (AMD EPYC).", "r²SCAN+rVV10 points that settle a minimum, and its search for lower states, in the DFT code, 2 runs (81 atoms): 262 to 503 s each on 16 vCPUs (AMD EPYC, Intel Xeon).", "r²SCAN+rVV10 single point of a clean slab, with the search for lower states, in the DFT code (80 atoms): 321 s on 16 vCPUs (AMD EPYC 9755).", "r²SCAN+rVV10 states of a free atom in the DFT code (1 atoms): 152 s on 8 vCPUs (AMD EPYC).", "PBEsol relaxation of a bulk metal in the DFT code (1 atoms): 5 s on 8 vCPUs (AMD EPYC).", "PBEsol relaxation of a clean slab, 2 runs (80 atoms): 9 to 56 s each on 16 vCPUs (AMD EPYC).", "PBEsol single point of a clean slab, with the search for lower states, in the DFT code (80 atoms): 77 s on 16 vCPUs (AMD EPYC).", "PBEsol states of a free atom in the DFT code (1 atoms): 26 s on 8 vCPUs (AMD EPYC).", "PBEsol points that settle a minimum, and its search for lower states, in the DFT code (81 atoms): 118 s on 16 vCPUs (Intel Xeon 6975P-C).", "RPBE relaxation of a bulk metal in the DFT code (1 atoms): 6 s on 8 vCPUs (AMD EPYC).", "RPBE relaxation of a clean slab, 2 runs (80 atoms): 12 to 65 s each on 16 vCPUs (AMD EPYC).", "RPBE single point of a clean slab, with the search for lower states, in the DFT code (80 atoms): 87 s on 16 vCPUs (AMD EPYC).", "RPBE states of a free atom in the DFT code (1 atoms): 30 s on 8 vCPUs (AMD EPYC).", "RPBE points that settle a minimum, and its search for lower states, in the DFT code (81 atoms): 164 s on 16 vCPUs (AMD EPYC 9755)."]}